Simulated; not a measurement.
{"formula": "Al2Si2O7", "space_group": "C2/c", "property": "point defect", "of": {"defect": "interstitial H"}, "method": {"name": "DD-RSH-CAM supercell at one k-point, with the atoms held where r²SCAN left them after a search in PBEsol, and corrected for its size", "program": "VASP 6.6.1, with our DFT code for the band gap and the permittivities, and pydefect 0.10.1 for the correction", "known_error": "Hydrogen's levels were 0.13 eV from measured ones on average in eight semiconductors, though in wide gaps it came out deep where a shallow state is also seen."}, "notes": ["Charges from +1 to −1 were calculated, in a supercell of 88 atoms whose images lie 9.5 Å apart. There, at one mean-value k-point, away from Γ, VASP relaxed eleven defect structures with PBEsol, and then, with r²SCAN, the best at each charge that the defect held. A relaxation stops, often at its first step in the second functional, once it is predicted to gain under 4 meV more in the first or 8 meV in the second, and that gain is counted. One that runs out of steps may have up to 50 meV left. The size correction (after Kumagai and Oba) uses a static permittivity of 5.7 to 7.1 by axis.", "Only its likeliest places were calculated, so a lower one may have been missed. Only the nearest neighbours are listed, so longer bonds may be left out.", "In our tests on nine oxides of Zn, Cd or main-group metals, DD-RSH-CAM's gap was always wider than the measured one, by 0.7 eV on average. So this gap may be too wide, and levels may lie nearer one edge or both than is given.", "The remaining notes are on the crystal's structure and ground state.", "The gap in r²SCAN is typically 20 to 30% too narrow, by our tests."], "caution": "Some of these results are doubtful; see the notes after them.", "values": {"host_band_gap_eV": 9.69, "stable_charges": [1, -1], "transition_levels": [{"charges": "+1/-1", "above_valence_band_eV": 6.94, "below_conduction_band_eV": 2.75}]}, "structure": {"cell": {"a": 6.91, "b": 7.656, "c": 9.4, "beta": 111.5}, "sites": [["Al", "8f", 0.1753, 0.0743, 0.4782], ["Si", "8f", 0.2386, 0.2533, 0.7953], ["O", "4e", 0, 0.6817, 0.25], ["O", "8f", 0.1078, 0.0901, 0.1055], ["O", "8f", 0.2144, 0.4209, 0.106], ["O", "8f", 0.2192, 0.2685, 0.366]], "relaxed_in": "r²SCAN", "starting_structure": "a calculated one from the Materials Project"}, "ground_state": {"method": "r²SCAN", "program": "our DFT code", "energy_above_hull_meV_per_atom": 8, "magnetic_order": "none"}, "notes_on_the_results": {"notes": ["VASP then ran DD-RSH-CAM on three of the defect's structures and on the perfect cell, with the atoms held. Those are the states that were stable in r²SCAN or might become so, and the hybrid hasn't tested any other charge. The valence-band top is the perfect cell's highest level, moved by r²SCAN's step from its k-point to the true top, and the gap of 9.7 eV is DD-RSH-CAM's by our DFT code. DD-RSH-CAM's share of exact exchange falls from 100% at short range to 37% at long range, which is the inverse of the crystal's electronic permittivity, and is half way between at 0.3 Å.", "As the Fermi level rises through the gap, the defect's charge goes from +1 to −1. (+1/−1) lies 6.94 eV above the valence-band top and 2.75 eV below the conduction-band bottom. It takes more than one electron at once (negative U), and there the charge 0 lies 0.62 eV higher.", "Counting from the valence-band top, the study from r²SCAN's energies, in HSE06's gap of 7.2 eV, has (+1/−1) at 4.99 eV. That puts (+1/−1) 2.20 eV below HSE06's conduction-band bottom.", "At a charge of +1, it has 1 O at 1.02 Å. At a charge of −1, it has 1 Si at 1.49 Å, and one O atom has moved 1.4 Å away from it.", "At a charge of −1, DD-RSH-CAM leaves a force of 0.8 eV/Å, net of any in the perfect cell, on an atom, so that state might gain up to some tenths of an eV by relaxing."]}, "run_times": {"this_property": ["Our DFT code, r²SCAN DFPT permittivity and Born charges with their ground state (22 atoms, 45 k-points, further k-points of its own for the field's response): 3 s on one H100 GPU.", "Our DFT code, RPA@r²SCAN dielectric matrix at one q-point with its ground state (22 atoms, 3 k-points, 965 empty bands, 150 eV screening cutoff): 20 s on 16 vCPUs (AMD EPYC).", "Our DFT code, DD-RSH-CAM single point (22 atoms, 30 k-points): 30 s on 16 vCPUs (AMD EPYC).", "Our DFT code, r²SCAN single point (22 atoms, 45 k-points): 8 s on 4 vCPUs (AMD EPYC).", "Our DFT code, HSE06 single point (22 atoms, 30 k-points): 32 s on 16 vCPUs (AMD EPYC).", "Our DFT code, r²SCAN single point with band energies (22 atoms, 108 k-points, bands at 4 k-points): 6 s on 16 vCPUs (AMD EPYC).", "Our DFT code, r²SCAN DFPT Γ-point phonons, permittivity and Born charges with their ground state (22 atoms, 45 k-points, further k-points of its own for the field's response): 4 s on one H100 GPU.", "pydefect, finite-size charge corrections, 13 runs: 2 to 4 s each on 4 vCPUs (AMD EPYC), summing to 32 s.", "Its runs, timed or not, include those on the perfect crystal, and the semilocal search for the defect's structures."]}}